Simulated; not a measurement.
{"formula": "EuGe2O5", "space_group": "C2/c", "property": "relaxed structure and formation energy", "method": {"name": "r²SCAN", "program": "dft", "known_error": "On oxides and halides in our tests, it missed measured formation enthalpies by 0.07 eV per atom and volumes by 1% on average. Its competing phases and elements may have used any of our builds. Put on one zero, their energies agreed within 0.13 meV per atom in nine of ten, but about one magnetic run in fifty ended in another state."}, "notes": ["A learned potential took the relaxation's first steps, and DFT finished it. No distortion of lower symmetry was looked for, except any that an order of spins or orbitals brings, so the crystal may be unstable against one.", "The hull is built from a list of measured and predicted phases of these elements, in the same method. Most of those were relaxed by a learned potential and then loosely by DFT, which in a few left the potential's cell as it was.", "The states at the Fermi level are averaged over about 0.1 eV.", "A label such as Ge1 counts that element's sites, in the structure's order.", "r²SCAN puts Eu's filled 4f levels too high, which narrows the gap of a compound of divalent Eu or closes it, and its volume can be 5% too small.", "Without a U, r²SCAN can turn an insulating oxide or halide with moments into a metal.", "r²SCAN can choose the wrong magnetic order in a metal."], "caution": "Some of these results are doubtful; see the notes after them.", "values": {"formation_energy_eV_per_atom": -2.228, "energy_above_hull_meV_per_atom": 20, "cohesive_energy_eV_per_atom": 5.25, "band_gap_eV": 0.0, "states_at_fermi_level_per_eV_per_atom": 0.42, "unenhanced_sommerfeld_coefficient_mJ_per_K2_per_mol_of_atoms": 1.0, "density_g_per_cm3": 6.46, "volume_Å3_per_atom": 12.11, "magnetic_order": "ferromagnetic", "kind_of_order_is_decided_in_this_method": false, "net_moment_μB_per_formula_unit": 6.86, "dimensions_of_bonding": 3, "is_polar": false, "nearest_neighbours_Å": {"Ge–O": 1.77, "Eu–O": 2.43}, "neighbours": {"Eu": "9 O (7 at 2.43 to 2.57 and 2 at 3.13 Å) [2 more O at 3.65 Å]", "Ge1": "6 O (2 at 1.83, 2 at 1.95 and 2 at 2.01 Å) [GeO₆ octahedron, angles 85 to 95°]", "Ge2": "4 O at 1.77 Å [GeO₄ tetrahedron, angles 105 to 114°]", "O1": "2 Ge at 1.83 Å (143° apart) and 1 Eu at 2.43 Å", "O2": "2 Ge at 1.77 and 1.95 Å (126° apart) and 2 Eu at 2.49 and 2.57 Å", "O3": "2 Ge at 1.77 and 2.01 Å (141° apart) and 2 Eu at 2.54 and 3.13 Å"}, "shortest_distances_of_other_pairs_Å": {"Eu–Ge": 3.2, "Ge–Ge": 3.31}, "lowest_mixture_of_other_formulas": [{"formula": "Eu5Ge3O13", "space_group": "P6_3/m", "share_of_atoms": 0.525, "formation_energy_eV_per_atom": -2.723, "structure_is_by_analogy": true}, {"formula": "GeO2", "space_group": "P4_2/mnm", "share_of_atoms": 0.45, "formation_energy_eV_per_atom": -1.818, "structure_is_from": "the Materials Project"}, {"formula": "Ge", "share_of_atoms": 0.025}], "energy_above_that_mixture_meV_per_atom": 20}, "structure": {"cell": {"a": 6.699, "b": 9.022, "c": 6.939, "beta": 112.45}, "sites": [["Eu", "4e", 0, 0.3336, 0.25], ["Ge", "4a", 0, 0, 0], ["Ge", "4e", 0, 0.6881, 0.25], ["O", "4e", 0, 0.0646, 0.25], ["O", "8f", 0.1009, 0.1988, 0.6001], ["O", "8f", 0.1946, 0.4317, 0.926]], "relaxed_in": "r²SCAN", "before_relaxation": {"source": "a guess, made by putting other elements into another crystal's structure, and relaxing or resizing it with learned potentials", "space_group": "C2/c", "cell": {"a": 6.703, "b": 9.007, "c": 6.963, "beta": 112.68}, "sites": [["Eu", "4e", 0, 0.3329, 0.25], ["Ge", "4a", 0, 0, 0], ["Ge", "4e", 0, 0.6877, 0.25], ["O", "4e", 0, 0.0651, 0.25], ["O", "8f", 0.1014, 0.1996, 0.5998], ["O", "8f", 0.1946, 0.433, 0.927]]}}, "notes_on_the_results": {"notes": ["Through its 9 O, Eu shares edges with 4 Eu and 7 Ge, and corners with 4 Ge. Through its 6 O, Ge1 shares edges with 4 Eu, and corners with 2 Eu and 6 Ge (Ge–O–Ge 126 to 143°). Through its 4 O, Ge2 shares edges with 3 Eu, and corners with 2 Eu and 4 Ge (Ge–O–Ge 126 to 141°).", "The formation energy is relative to distorted bcc Eu (antiferromagnetic in r²SCAN), diamond Ge and O₂ molecules.", "Another structure of this formula, one built by analogy in space group P-1, lies 1 meV per atom below the crystal, which counts as a tie, and has nearly the same volume.", "The relaxed crystal is itself among the listed phases, one built by analogy with a form of CaGe₂O₅.", "Going by its formulas, the lowest mixture of competing phases holds more trivalent Eu than the crystal does. r²SCAN binds that ion too weakly, and so puts the crystal too low against that mixture.", "The magnetic order is undecided, since the lowest states are too close to rank with confidence."]}, "run_times": {"relaxation_and_ground_state": ["The learned potential PET-OMat, first guess at the structure, which DFT may not use (16 atoms): 9 s on 4 vCPUs (Intel Xeon).", "r²SCAN single point (16 atoms, 48 k-points, spin-polarised): 31 s on 4 vCPUs (Intel Xeon).", "r²SCAN single point, 17 runs (spin-polarised): from 8 s (16 atoms, 100 k-points, light settings) to 3.9 min (32 atoms, 288 k-points) on 16 vCPUs, summing to 9.5 min.", "r²SCAN relaxation (16 atoms, 192 k-points, spin-polarised, 5 steps): 31 s on 16 vCPUs (Intel Xeon).", "r²SCAN single point with band energies (16 atoms, 576 k-points, bands at 347 k-points, spin-polarised): 77 s on 16 vCPUs (Intel Xeon).", "Together these used 3.1 vCPU-hours."]}}